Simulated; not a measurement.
{"formula": "MgTe", "space_group": "P6_3mc", "property": "the gap and the moments in a hybrid functional", "method": {"name": "a hybrid functional, starting from the crystal as relaxed in r²SCAN+rVV10", "program": "dft", "settings": {"hybrid": "PBE0"}, "run_in": "PBE0", "as_run": ["The DFT code calculated the crystal as relaxed in r²SCAN+rVV10, with no atom moved, in PBE0, which has 25% exact exchange at every range, with the rest of exchange and correlation from PBE."], "in_general": "Bands and any moments are made self-consistent in the hybrid from the ground state's magnetic order, with atoms held and without spin–orbit coupling. The less a crystal screens, the more exact exchange it needs. In our tests against 125 nonmagnetic solids' measured gaps, HSE06 was mostly nearer where PBE0 gave under 5 eV, which averaged 0.5 too wide. PBE0 was nearer above. Beyond 6.5 eV both fell short. The DFT code gives the levels and the moments, and our own scripts find the band edges among them.", "caveats": ["Spin–orbit coupling, which is left out, may narrow this gap. In our tests on 257 tellurides, pooled over methods from PBE and r²SCAN to hybrids and G₀W₀, it took 0.2 eV off the gap in the median, and up to 0.6."]}, "notes": ["The DFT code calculated the crystal as relaxed in r²SCAN+rVV10, with no atom moved, in PBE0, which has 25% exact exchange at every range, with the rest of exchange and correlation from PBE."], "values": {"band_gap_by_PBE0_in_eV": 4.02}, "structure": {"cell": {"a": 4.559, "c": 7.426}, "sites": [["Mg", "2b", "1/3", "2/3", 0], ["Te", "2b", "1/3", "2/3", 0.3762]], "relaxed_in": "r²SCAN+rVV10", "starting_structure": "a measured one from the Crystallography Open Database"}, "notes_on_the_results": {"notes": ["Band gap (PBE0): 4.02 eV, direct, at Γ. Spin–orbit coupling, which is left out, may narrow this gap. In our tests on 257 tellurides, pooled over methods from PBE and r²SCAN to hybrids and G₀W₀, it took 0.2 eV off the gap in the median, and up to 0.6. r²SCAN+rVV10's own gap is 3.16 eV, and direct."]}, "run_times": {"this_calculation": ["PBE0 single point with band energies (4 atoms, 48 k-points, bands at 4 k-points): 11 s on 16 vCPUs (AMD EPYC)."]}}